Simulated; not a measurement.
{"formula": "NbPd6Pt2", "space_group": "C2/m", "property": "plasma frequency and Fermi velocity", "method": {"name": "r²SCAN", "program": "The DFT code and BoltzTraP2 26.3.1", "known_error": "In our tests on 28 metals, its plasma frequencies missed the measured ones by 13% in the median and were mostly too high, most of all in the magnets Fe and FeSn, at 1.7 and 2.6 times the measured."}, "notes": ["BoltzTraP2 interpolated the bands from 3350 irreducible k-points. The sums over the Fermi surface are at 300 K, without spin–orbit coupling. The plasma frequency is Drude's, unscreened. All electrons are taken to have one mean free path λ, which isn't calculated. Correlations that make electrons heavier are left out."], "values": {"plasma_frequency_eV": 4.16, "rms_fermi_velocity_1e5_m_per_s": 3.88, "resistivity_times_mean_free_path_1e-16_ohm_m2": 12.3, "lowest_plasma_frequency_eV": 3.62, "highest_plasma_frequency_eV": 4.59, "resistivity_times_mean_free_path_along_best_axis_1e-16_ohm_m2": 10.6, "resistivity_times_mean_free_path_along_worst_axis_1e-16_ohm_m2": 16.7}, "structure": {"cell": {"a": 11.765, "b": 3.908, "c": 6.244, "beta": 108.09}, "sites": [["Nb", "2a", 0, 0, 0], ["Pd", "4i", 0.1113, 0, 0.6713], ["Pd", "4i", 0.2215, 0, 0.3308], ["Pd", "4i", 0.3361, 0, 0.9978], ["Pt", "4i", 0.4467, 0, 0.6735]], "relaxed_in": "r²SCAN", "starting_structure": "a calculated one from the Alexandria database"}, "ground_state": {"method": "r²SCAN", "program": "dft", "energy_above_hull_meV_per_atom": 0, "magnetic_order": "none"}, "notes_on_the_results": {"notes": ["The plasma frequency is 4.59 eV at 8° from a, 4.22 along b and 3.62 at 8° from the normal to the ab plane, with a root mean square of 4.16. On their own k-mesh, these sums have 0.67 states per eV and atom at the Fermi level.", "The resistivity times λ is 10.6 × 10⁻¹⁶ Ω m² at 7° from a, 11.1 along b and 16.7 at 7° from the normal to the ab plane, with a harmonic mean of 12.3."]}, "run_times": {"this_property": ["r²SCAN single point with band energies, 11 runs (9 atoms, 360 k-points): from 12 s (bands at 164 k-points) to 21 s (bands at 837 k-points) on 16 vCPUs (AMD EPYC), summing to 3.1 min.", "BoltzTraP2, band interpolation and Boltzmann transport, 3 runs (9 atoms, 7 bands): from 4 s (164 irreducible k-points) to 8 s (1,171 irreducible k-points) on 4 vCPUs (AMD EPYC), summing to 16 s.", "BoltzTraP2, band interpolation and Boltzmann transport (9 atoms, 7 bands, 3,350 irreducible k-points): 26 s on 32 vCPUs (AMD EPYC).", "Together these used 65 vCPU-minutes."]}}